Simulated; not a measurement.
{"formula": "AgMg2InS4", "space_group": "Cm", "property": "lattice thermal conductivity", "of": {"temperature_K": 600}, "method": {"name": "the phonons' Boltzmann equation with three-phonon, four-phonon and isotope scattering, and wave-like tunnelling between branches, on forces from r²SCAN", "program": "The DFT code, phono3py 4.13 and FourPhonon 1.3, with our own scripts for the force constants", "known_error": "In our tests near 300 K, some in PBEsol, crystals that were too anharmonic for this method or had imaginary modes came out at 0.3 to 4 times the measured value."}, "notes": ["The crystal is taken as perfectly ordered, and any mixing of its elements on one kind of site, as in a solid solution, would usually lower the conductivity, and greatly if their masses differ widely.", "An element's sites are numbered in the order in which the structure lists them.", "Wavevectors q are in the reciprocal axes of the conventional cell.", "The remaining notes are on the crystal's structure and ground state.", "r²SCAN puts Cu's and Ag's filled d levels too high, so such a compound's gap is typically 0.6 to 1.1 eV too narrow, and can close."], "caution": "Some of these results are doubtful; see the notes after them.", "values": {"conductivity_W_per_m_K": null}, "structure": {"cell": {"a": 14.794, "b": 4.067, "c": 7.064, "beta": 117.36}, "sites": [["Ag", "2a", 0, 0, 0], ["Mg", "2a", 0.2298, 0, 0.5718], ["Mg", "2a", 0.7373, 0, 0.086], ["In", "2a", 0.4774, 0, 0.513], ["S", "2a", 0.1899, 0, 0.1998], ["S", "2a", 0.4143, 0, 0.7735], ["S", "2a", 0.6698, 0, 0.6888], ["S", "2a", 0.9283, 0, 0.2777]], "relaxed_in": "r²SCAN", "starting_structure": "a calculated one, made by putting other elements into a structure from the Materials Project or the Crystallography Open Database and relaxing it with the learned potential PET-OMat"}, "ground_state": {"method": "r²SCAN", "program": "dft", "energy_above_hull_meV_per_atom": 37, "magnetic_order": "none"}, "notes_on_the_results": {"notes": ["The conductivity isn't settled, since in displacements as large as thermal motion's at 600 K the cubic forces are 33.1% of the harmonic ones, and we trust force constants of the lattice at rest only up to 30%. The fitted force constants give no imaginary phonon.", "Its phonons' widths are on average 8.0% of their frequencies, where we trust this perturbation theory only up to 8%. Without four-phonon scattering, whose calculated rates are unsure once they are so high, the mean width would be 4.4%. The solution itself came to 0.94 W/(m K), as a mean over directions. That and the figures below may be far off, and count as no values. In our tests, crystals that were too anharmonic mostly came out at 0.4 to 0.9 times their measured conductivities, but CuI at 4 times. The force constants were fitted to the forces in 178 randomly displaced supercells, with Born charges found by perturbation theory with r²SCAN.", "By direction, the solution came to 0.67 W/(m K) along a, 1.28 along b and 0.92 along c, and its principal values are 0.63, 0.92 and 1.28. The lowest lies 4° from the normal to b and c.", "The heat capacity is 1.71 MJ/(m³ K). In displacements as large as classical thermal motion's, the cubic forces are 33% of the harmonic ones. The strongest bonds set that figure, which says little of a loosely held atom. Over all the modes, most of which carry little heat, the phonons' widths are on average 8.0% of their frequencies, and would be 4.4% without four-phonon scattering. Four-phonon collisions make 38% of the scattering of those that carry the heat.", "Half of the heat is carried by phonons below 82 cm⁻¹, and nine tenths below 213, in a spectrum that reaches 407. Half is carried by free paths of over 2.7 nm, in modes that hold 4.4% of the heat capacity. Half is carried by phonons that are faster than 1.9 km/s, and half by those that live longer than 1.4 ps. These medians follow whichever modes still carry the heat, so more scattering can raise them. Those figures are of the mean over directions. In the worst one, half of the heat is carried by modes that hold 0.64% of the heat capacity, and the carriers' velocities have a median component that way of 1.2 km/s, and their lifetimes a median of 2.7 ps. In the best, those are 3.0%, 1.8 km/s and 1.2 ps.", "By frequency, in steps of 50 cm⁻¹ from zero, the shares of the heat are 34, 26, 26, 3, 5, 2 and 2%, with 3% above 350. By branch, counted from the lowest at each wavevector, the first 6 carry 10, 16, 9, 7, 4 and 6%, and the other 18 together 48%.", "These are the 8 modes with the largest shares of the heat on this mesh of 1,350 wavevectors, each with its number of equivalent wavevectors, its frequency, speed and lifetime, and their joint share: branch 2 at q = (0, 1/15, 0), ×2, 12 cm⁻¹, 2.2 km/s, 53 ps, 2.3%; branch 3 at q = (1/5, 0, 0), ×2, 26 cm⁻¹, 4.9 km/s, 11 ps, 2.0%; branch 2 at q = (1/5, 0, −1/9), ×2, 12 cm⁻¹, 1.8 km/s, 60 ps, 1.7%; branch 1 at q = (1/5, 0, 0), ×2, 9 cm⁻¹, 1.8 km/s, 61 ps, 1.5%; branch 2 at q = (0, 0, 1/9), ×2, 13 cm⁻¹, 2.1 km/s, 40 ps, 1.5%; branch 1 at q = (1/5, 1/15, −1/9), ×4, 15 cm⁻¹, 2.2 km/s, 17 ps, 1.2%; branch 3 at q = (0, 0, 1/9), ×2, 27 cm⁻¹, 4.0 km/s, 7.9 ps, 1.1%; branch 1 at q = (1/5, 0, −1/9), ×2, 12 cm⁻¹, 2.0 km/s, 30 ps, 1.1%. The modes nearest Γ also stand for the longer waves that the mesh misses, so their shares, and those of the lowest frequencies, depend on the mesh. The four-phonon rates are sampled at random, so the lifetime and share of a mode that is scattered mostly that way can be far off.", "It would be 61% higher without four-phonon scattering, 1% higher with one isotope of each element, and 1% lower by relaxation times, which treat every collision as resisting the flow. Tunnelling between modes gives 25% of it, or 0.23 W/(m K), which is left out of the shares of the heat above. Our own correction for the longest sound waves, which phono3py's mesh samples poorly, gives 6% of the conductivity. In grains of 100 nm, whose walls scatter every phonon, it is 0.86 W/(m K), or 91% as much. Of the heat in those grains, tunnelling aside, half is carried below 93 cm⁻¹ and nine tenths below 222, and the lowest three branches carry 28%. With the bulk crystal's tunnelling, the conductivity within such a grain is 0.60 W/(m K) along a, 1.20 along b and 0.83 along c. Tunnelling isn't calculated again for the mean values without four-phonon scattering, with one isotope of each element and in grains, but is held at 0.23 W/(m K).", "By the fitted force constants, the lowest optical mode at Γ is 30 cm⁻¹, moving the atoms mostly along b, with 58% of its kinetic energy on Ag, 21% on S and 13% on In; and the lowest mode of the waves that double the cell, at the zone-boundary point q = (1, 0, 0), is 23 cm⁻¹, moving the atoms mostly along b, with 83% of its kinetic energy on Ag and 15% on S (15% on S2). Under 40 cm⁻¹ the fit can be off by tens of cm⁻¹, and can hide a weak instability.", "At 600 K its phonons are strongly damped. Heat then also shifts their frequencies, which is left out, and can change the value by a third or more.", "A separate calculation of its harmonic spectrum, by frozen waves, found no imaginary mode at its own wavevectors."]}, "run_times": {"this_property": ["Drawing of randomly displaced supercells: 1 s on 4 vCPUs (Intel Xeon).", "r²SCAN single point, 120 runs: from 8 s (32 atoms, 12 k-points) to 27 s (40 atoms, 24 k-points) on 16 vCPUs, summing to 25 min.", "r²SCAN single point, 62 runs: from 14 s (24 atoms, 12 k-points) to 28 s (24 atoms, 18 k-points) on 4 vCPUs (AMD EPYC), summing to 19 min.", "r²SCAN DFPT permittivity and Born charges with their ground state (8 atoms, 135 k-points, 525-point k-mesh for the density and further k-points of its own for the field's response): 71 s on 16 vCPUs (AMD EPYC).", "phono3py and FourPhonon, phonon Boltzmann transport with three-phonon scattering and randomly sampled four-phonon processes, after a fit of force constants to given forces (8 atoms, 1,350 three-phonon q-points): 6.2 min on 16 vCPUs (AMD EPYC).", "Together these used 10 vCPU-hours."]}}